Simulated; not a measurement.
{"formula": "SrSn2P2", "space_group": "P-3m1", "property": "one free layer's structure and bands, and the energy to peel it off the crystal", "method": {"name": "r²SCAN+rVV10, with HSE06 for the gap that is marked so", "program": "dft", "known_error": "In our tests its exfoliation energies lay within the wide scatter of measurements for three crystals and 35% under the one measurement for a fourth, the gaps of 11 monolayers were on average a fifth narrower than tunnelling spectra give on a substrate (which itself narrows them), and the ionisation energies of three dichalcogenides were within 0.15 eV of the usual values on a substrate, so that with the narrow gaps their affinities came out 0.4 to 0.6 eV too large, while wide-gap BN's ionisation energy was 1.5 eV too small. Those tests were all without HSE06."}, "notes": ["The layer's other figures leave out spin–orbit coupling.", "The layer was relaxed with about 14 Å of vacuum between its images, keeping its symmetry, and wasn't tested for distortions or unstable vibrations. Its cell is converged to about 0.3% by its stress, with any steps made between relaxations in fixed cells.", "The space group and the ground state are the bulk crystal's, as are the sizes of the errors in the later notes, though their warnings about the method hold for the layer too."], "caution": "Some of these results are doubtful; see the notes after them.", "structure": {"free_layer": {"layer_group_in_its_standard_setting": "p-3m1", "cell": {"a": 3.992, "b": 3.992, "gamma": 120.0}, "columns": ["element", "x", "y", "height_Å"], "atoms": [["Sr", 0.0, 0.0, 0.0], ["Sn", 0.3333, 0.6667, -3.364], ["Sn", 0.6667, 0.3333, 3.364], ["P", 0.6667, 0.3333, -1.979], ["P", 0.3333, 0.6667, 1.979]], "relaxed_in": "r²SCAN+rVV10"}, "bulk_crystal": {"cell": {"a": 4.019, "c": 9.739}, "sites": [["Sr", "1a", 0, 0, 0], ["Sn", "2d", "1/3", "2/3", 0.3437], ["P", "2d", "1/3", "2/3", 0.7975]], "relaxed_in": "r²SCAN+rVV10", "starting_structure": "a calculated one from the Open Quantum Materials Database"}}, "values": {"exfoliation_energy_meV_per_Å2": 23.1, "exfoliation_energy_meV_per_atom": 65, "exfoliation_energy_from_a_better_stacking_meV_per_Å2": 32.0, "layer_band_gap_eV": 1.44, "layer_gap_is_direct": false, "layer_least_direct_gap_eV": 1.89, "layer_valence_top_at": "Γ", "layer_conduction_bottom_at": "a point 0.7 of the way from Γ to M", "layer_band_gap_hse06_eV": 1.7, "layer_band_gap_with_spin_orbit_eV": 1.42, "layer_ionisation_energy_eV": 4.9, "layer_electron_affinity_eV": 3.47, "layer_magnetic_order": "none", "layer_thickness_between_outermost_nuclei_Å": 6.73, "layer_strain_when_freed_percent": -0.7, "layer_spacing_in_the_crystal_Å": 9.74, "shortest_contact_between_layers_Å": 3.83}, "ground_state": {"method": "r²SCAN+rVV10", "program": "dft", "energy_above_hull_meV_per_atom": 38, "magnetic_order": "none"}, "notes_on_the_results": {"notes": ["By an estimate from runs of rigid layers, the crystal would gain 8.8 meV/Å² by sliding its layers to another stacking.", "Where the edges lie is less sure than the gap, since other valleys may come close.", "In HSE06, by the DFT code, at the same positions and without spin–orbit coupling, the layer's gap is 1.70 eV, indirect by 0.43 eV. The crystal's gap in HSE06 is 0.13 eV.", "In the DFT code's r²SCAN+rVV10, the layer's gap is 1.42 eV with spin–orbit coupling and 1.44 eV without.", "The shortest contact between the crystal's layers is Sn–Sn, which may be partly a chemical bond, unlike those in the van der Waals crystals of our tests.", "The remaining notes are on the crystal's structure and ground state.", "The crystal lies 38 meV per atom above another structure of this formula, one built by analogy with a form of SrSn₂As₂, in space group R-3m.", "The ground state's bands, in r²SCAN+rVV10, touch or overlap only slightly, and that functional can close a real gap."]}, "run_times": {"this_property": ["r²SCAN+rVV10 single point, 8 runs (5 atoms): from 6 s (36 k-points, cell with vacuum) to 26 s (1,372 k-points) on 4 vCPUs (AMD EPYC), summing to 2.0 min.", "r²SCAN+rVV10 single point (5 atoms, 1,372 k-points): 16 s on 16 vCPUs (AMD EPYC).", "r²SCAN+rVV10 relaxation in a fixed cell, 3 runs (5 atoms, 196 k-points, cell with vacuum): from 8 s (4 steps) to 9 s (5 steps) on 16 vCPUs (AMD EPYC), summing to 25 s.", "r²SCAN+rVV10 single point with band energies, 12 runs (5 atoms, 36 k-points, cell with vacuum): from 7 s (bands at 18 k-points) to 11 s (bands at 50 k-points) on 4 vCPUs (AMD EPYC), summing to 1.7 min.", "HSE06 single point with band energies, 3 runs (5 atoms): from 12 s (144 k-points, bands at 1 k-point) to 18 s (144 k-points, bands at 3 k-points) on 16 vCPUs (AMD EPYC), summing to 44 s.", "r²SCAN+rVV10+SOC single point with band energies (5 atoms, 25 k-points, bands at 10 k-points, cell with vacuum): 12 s on 4 vCPUs (AMD EPYC).", "Together these used 38 vCPU-minutes."]}}